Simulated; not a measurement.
{"formula": "Fe3PtAs4", "space_group": "Pm", "property": "Bader charges", "method": {"name": "r²SCAN, with Bader's analysis of the density", "program": "our DFT code", "known_error": "In our tests on over 100 crystals, our DFT code's and VASP's mean charges of an element differed by 0.01 e in the median, and by about 0.3 e at most, in perchlorates, where our DFT code's match a calculation with all the electrons."}, "notes": ["Sites are numbered by element in the order of the structure's list, and are given only where an element's atoms differ by 0.05 e or more.", "A Bader charge is not an oxidation state: in a salt it's usually smaller, and in an alloy it also counts how the atoms share the space.", "Our own script averages the atoms' charges, and gives any maximum of the density on a bond between two like atoms of a non-metal or metalloid to those atoms.", "Electrons between the atoms, as in an electride, count as an atom's unless the density has a maximum there.", "The values leave out spin–orbit coupling.", "The remaining notes are on the crystal's structure and ground state.", "r²SCAN puts the magnetic metals Cr, Fe and Co too low in energy beside many of their compounds, so one that has been made can seem unstable, most of all where that element is among its competing phases.", "r²SCAN can give a metal moments that are too large, or that the real one lacks, and can choose the wrong order."], "caution": "The crystal's structure or ground state is in some doubt; see the notes after the results.", "structure": {"cell": {"a": 5.556, "b": 3.549, "c": 6.228, "beta": 89.74}, "sites": [["Fe", "1a", 0, 0, 0], ["Fe", "1a", 0.4997, 0, 0.898], ["Fe", "1b", 0.5133, 0.5, 0.5098], ["Pt", "1b", 0.0143, 0.5, 0.4061], ["As", "1a", 0.3165, 0, 0.2715], ["As", "1a", 0.7971, 0, 0.6289], ["As", "1b", 0.2189, 0.5, 0.788], ["As", "1b", 0.7046, 0.5, 0.1145]], "relaxed_in": "r²SCAN", "starting_structure": "a guess, made by putting other elements into another crystal's structure, and relaxing or resizing it with learned potentials"}, "values": {"mean_charges_e": {"Fe": 0.59, "Pt": -0.4, "As": -0.34}, "charges_of_unlike_sites_e": {"Fe1": 0.61, "Fe2": 0.54, "Fe3": 0.61, "As1": -0.25, "As2": -0.27, "As3": -0.45, "As4": -0.4}, "mean_basin_volumes_Å3": {"Fe": 11.0, "Pt": 18.3, "As": 17.9}}, "ground_state": {"method": "r²SCAN", "program": "our DFT code", "energy_above_hull_meV_per_atom": 166, "magnetic_order": "ferrimagnetic", "kind_of_order_is_decided_in_this_method": false}, "notes_on_the_results": {"notes": ["The remaining notes are on the crystal's structure and ground state.", "The magnetic order is undecided, since the lowest states are too close to rank with confidence.", "Against the structure on which the magnetic orders were first compared, the lowest one's relaxation strains the crystal by up to 1.7% and shifts atoms by up to 0.08 Å."]}, "run_times": {"this_property": ["Our DFT code, r²SCAN single point with Bader charges (8 atoms, 672 k-points, spin-polarised): 3.7 min on 16 vCPUs (Intel Xeon)."]}}